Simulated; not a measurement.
{"material": "amorphous Mg₀.₈Ba₀.₂O₁ on Ge", "family": "amorphous insulators on silicon, germanium and other cubic channels", "design": {"channel": "Ge", "host": "Mg", "guest": "Ba", "share": 0.2, "nitrogen": 0}, "what": "band alignment of amorphous Mg₀.₈Ba₀.₂O₁ and Ge(001), as the mean of 10 stacks", "method": "A stack is periodic, with two abrupt interfaces on Ge(001), and has no native oxide, interlayer, hydrogen or fixed charge. The insulator has just enough extra anions to take the electrons of the faces' cut bonds. The insulator was melted and quenched between the faces by the learned potential PET-MAD, with every mass set to 25 u, under restraints that keep the channel whole, its back bonds free of anions, the anions apart and the film unpolarised. Then r²SCAN relaxed it for up to about eight steps at one k-point, with the channel's inner planes held, and lined up the two sides by the potentials at their atoms. The insulator's edges are medians over 6 cells of the glass alone, which PET-MAD quenched and r²SCAN relaxed. They are from PBE0 with 1/ε∞ of exact exchange, in one snapshot of PET-MAD's zero-point and 300 K vibrations. The channel's edges are HSE06's at r²SCAN's lattice, with the valence edge raised as spin–orbit coupling raises r²SCAN's. The code is our DFT code, but for the channel's lattice and spin–orbit shift and the glass's ε∞, which are VASP's. The optical permittivity is from r²SCAN in VASP.", "check_against_measurements": {"summary": "This method failed its check, against internal photoemission from one group on 12 channels and photoemission from seven groups on silicon. Between channels, a change in the insulator's conduction edge over the channel's valence edge was 0.68 eV off (root mean square), where 0.5 was allowed and predicting no change gives 0.70. A change of insulator was 0.69 eV off for electrons, against 0.64, and 0.87 for holes, against 0.92. Without silica, both were about twice as far off as predicting no change. Against internal photoemission, the conduction edges of insulators other than silica lay 0.5 eV too low on silicon, on average, and 0.5 eV too high on germanium. Barriers for holes were 0.7 eV too high on average, and Al₂O₃'s and HfO₂'s on silicon 0.9 to 2.3 eV too high. Nine of the alloy channels weren't compared, SiGe among them. The channel's gap, which the barrier for electrons subtracts, is unchecked, as are the density, the permittivity and the bonds.", "properties": {}}, "caveats": ["The potential feels no long-range field, and it sets where the ions near the interface end up, and so the interface's dipole. Melting eight pairs again in r²SCAN moved their mean barriers by up to 0.7 eV, and the standard errors leave that out.", "A stack has a gap if r²SCAN gives it over 0.3 eV at its one k-point. The others are averaged in, and the mean is unsound if they are the majority.", "By our own rule, a cell is partly crystallised if its cations' strongest Bragg peak is over half a perfect crystal's. Glassy ones have 0.15 to 0.4 of it, and some lie between.", "The hybrid's gaps of these glasses can miss those of real films by about 2 eV either way. Silica's is 9.9 eV against a measured 8.9 (Afanas'ev and Stesmans, 2000)."], "percent_of_stacks_with_a_gap": 90.0, "channel_gap_ev": 0.618, "values": {"electron_barrier_ev": 2.576, "hole_barrier_ev": 2.198, "insulator_gap_ev": 5.392, "density_g_cm3": 3.654, "optical_permittivity": 3.071}, "standard_errors_of_sampling": {"electron_barrier_ev": 0.116, "hole_barrier_ev": 0.116, "insulator_gap_ev": 0.075, "density_g_cm3": 0.025, "optical_permittivity": 0.01}, "standard_deviation_between_stacks_ev": 0.332, "with_the_glass_edges_from": {"r2scan": {"electron_barrier_ev": 1.952, "hole_barrier_ev": 0.726}, "hse06": {"electron_barrier_ev": 2.101, "hole_barrier_ev": 1.496}, "dielectric_dependent_pbe0_at_rest": {"electron_barrier_ev": 2.637, "hole_barrier_ev": 2.373}}, "partly_crystallised_but_counted_with_the_rest": {"stacks": "0 of 10", "cells_of_the_glass": "0 of 6"}, "definitions": "The barrier for holes is the channel's valence edge less the insulator's, and that for electrons is the insulator's conduction edge less the channel's. By our own rule, the glass's valence edge passes over one filled level for every 20 anions, which in oxides usually puts it 0.2 to 0.7 eV under the highest, and with nitrogen can put it further. Its conduction edge passes over up to as many empty levels that are spread over fewer than ten atoms.", "run_times": ["r²SCAN and HSE06 on the channel's crystal in our DFT code (8 atoms): 44 s on 16 vCPUs (Intel Xeon).", "melt, quench and vibrations of the glass with PET-MAD, 6 runs (120 atoms): 1,067 to 2,972 s each on 4 vCPUs (AMD EPYC, Intel Xeon).", "r²SCAN relaxation of the glass in our DFT code, 6 runs (120 atoms): 136 to 436 s each on 16 vCPUs (AMD EPYC, Intel Xeon).", "levels of the glass in our DFT code, once with HSE06 and twice with dielectric-dependent PBE0, 6 runs (120 atoms): 425 to 1,077 s each on 16 vCPUs (AMD EPYC, Intel Xeon).", "melt and quench of the insulator on the channel with PET-MAD, 10 runs (254 atoms): 1,263 to 3,020 s each on 16 vCPUs (AMD EPYC).", "r²SCAN relaxation of the stack in our DFT code, 10 runs (254 atoms): 284 to 1,009 s each on 16 vCPUs (AMD EPYC, Intel Xeon)."]}